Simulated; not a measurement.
{"formula": "Y2GaAs", "space_group": "Cmcm", "property": "Bader charges", "method": {"name": "r²SCAN, with Bader's analysis of the density", "program": "our DFT code", "known_error": "In our tests on over 100 crystals, our DFT code's and VASP's mean charges of an element differed by 0.01 e in the median, and by about 0.3 e at most, in perchlorates, where our DFT code's match a calculation with all the electrons."}, "notes": ["Sites are numbered by element in the order of the structure's list, and are given only where an element's atoms differ by 0.05 e or more.", "A Bader charge is not an oxidation state: in a salt it's usually smaller, and in an alloy it also counts how the atoms share the space.", "Our own script averages the atoms' charges, and gives any maximum of the density on a bond between two like atoms of a non-metal or metalloid to those atoms.", "Electrons between the atoms, as in an electride, count as an atom's unless the density has a maximum there."], "structure": {"cell": {"a": 4.209, "b": 22.798, "c": 4.091}, "sites": [["Y", "4c", 0, 0.0649, 0.25], ["Y", "4c", 0, 0.314, 0.25], ["Ga", "4c", 0, 0.4644, 0.25], ["As", "4c", 0, 0.188, 0.25]], "relaxed_in": "r²SCAN", "starting_structure": "a calculated one from the Alexandria database"}, "values": {"mean_charges_e": {"Y": 1.71, "Ga": -1.48, "As": -1.94}, "charges_of_unlike_sites_e": {"Y1": 1.63, "Y2": 1.78}, "mean_basin_volumes_Å3": {"Y": 16.8, "Ga": 29.5, "As": 35.0}}, "ground_state": {"method": "r²SCAN", "program": "our DFT code", "energy_above_hull_meV_per_atom": 15, "magnetic_order": "none"}, "run_times": {"this_property": ["Our DFT code, r²SCAN single point with Bader charges (8 atoms, 480 k-points): 32 s on 4 vCPUs (AMD EPYC)."]}}